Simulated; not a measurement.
{"formula": "PbPdIrO6", "space_group": "P-31c", "property": "altermagnetism and spin splitting", "method": {"name": "r²SCAN", "program": "dft", "known_error": "Its classing of a given order agreed with a second analysis for all 137 antiferromagnets in our tests, so it is as sure as the calculated order and structure."}, "notes": ["The values leave out spin–orbit coupling.", "The remaining notes are on the crystal's structure and ground state.", "With spin–orbit coupling a gap in r²SCAN is usually too narrow, so it needn't be nearer the real one than the gap without.", "The magnetic orders were compared without spin–orbit coupling, which is strong on Ir, and can change which is lowest.", "r²SCAN can choose the wrong magnetic order, or give one to a crystal that really has none."], "caution": "The crystal's structure or ground state is in some doubt; see the notes after the results.", "structure": {"cell": {"a": 5.23, "c": 10.243}, "sites": [["Pb", "2b", 0, 0, 0], ["Pd", "2c", "1/3", "2/3", 0.25], ["Ir", "2d", "2/3", "1/3", 0.25], ["O", "12i", 0.0085, 0.3757, 0.6459]], "relaxed_in": "r²SCAN", "starting_structure": "a calculated one from the Alexandria database"}, "values": {"is_altermagnet": false, "largest_spin_moment_within_a_sphere_μB": 0.92}, "ground_state": {"method": "r²SCAN", "program": "dft", "energy_above_hull_meV_per_atom": 51, "magnetic_order": "antiferromagnetic"}, "notes_on_the_results": {"notes": ["In the calculated order, spins are parallel out to 5.23 Å, and opposed in all of the Ir–Ir pairs at 5.95 Å and in all at 7.92 Å. The real crystal's pattern can be another.", "It isn't an altermagnet, since an inversion takes one spin's atoms to the other's, which makes the two spins' bands the same at every k-point. None of the orders that were searched is one.", "The remaining notes are on the crystal's structure and ground state.", "Without a U, the gap in r²SCAN of a compound with moments on an open d shell can be several times too narrow."]}}